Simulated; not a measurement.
{"formula": "Sr2YGaS5", "space_group": "Cmc2_1", "property": "piezoelectric response", "method": {"name": "r²SCAN, from the Berry phases and stresses of strained cells, the Born charges and the vibrations at Γ, at 0 K", "program": "dft", "known_error": "In our tests of r²SCAN on three crystals like wurtzite, d₃₃ was 2 to 20% from the measured one, and a soft crystal's coefficients, or those whose electrons' and atoms' parts largely cancel, can be much further off."}, "notes": ["The coefficients are the independent ones of one domain, in Voigt's notation, with x along a and y in the plane of a and b. e is for a held strain, and d for a free crystal. Both change sign in the inverted crystal.", "The remaining notes are on the crystal's structure and ground state.", "The gap in r²SCAN is typically 20 to 30% too narrow, by our tests."], "values": {"largest_longitudinal_e_C_per_m2": 0.11, "largest_longitudinal_d_pC_per_N": 5.5, "largest_shear_d_pC_per_N": 9.5, "size_of_hydrostatic_d_pC_per_N": 1.8, "largest_longitudinal_g_mV_m_per_N": 50.3, "largest_thickness_coupling_k2_percent": 0.1, "largest_shear_thickness_coupling_k2_percent": 1.0, "largest_clamped_film_e31f_C_per_m2": 0.28, "largest_harvesting_figure_GPa": 0.74, "e_C_per_m2": {"e15": 0.12, "e24": 0.0, "e31": 0.09, "e32": 0.23, "e33": -0.09}, "d_pC_per_N": {"d15": 3.0, "d24": 0.1, "d31": 0.5, "d32": 6.8, "d33": -5.5}, "elastic_constants_GPa": {"C11": 119, "C12": 28.4, "C13": 29.5, "C22": 64.3, "C23": 40.0, "C33": 68.2, "C44": 23.5, "C55": 39.0, "C66": 32.3}}, "structure": {"cell": {"a": 3.94, "b": 17.787, "c": 12.364}, "sites": [["Sr", "4a", 0, 0.1158, 0], ["Sr", "4a", 0, 0.126, 0.3568], ["Y", "4a", 0, 0.2069, 0.6545], ["Ga", "4a", 0, 0.4439, 0.2515], ["S", "4a", 0, 0.0438, 0.6482], ["S", "4a", 0, 0.2935, 0.0069], ["S", "4a", 0, 0.319, 0.3097], ["S", "4a", 0, 0.3542, 0.6755], ["S", "4a", 0, 0.4975, 0.9094]], "relaxed_in": "r²SCAN", "starting_structure": "a calculated one from the Alexandria database"}, "ground_state": {"method": "r²SCAN", "program": "dft", "energy_above_hull_meV_per_atom": 19, "magnetic_order": "none"}, "notes_on_the_results": {"notes": ["The longitudinal e is largest in size along (x, y, z) = (0.86, 0.00, 0.51), at +0.11 C/m². Of that, +0.24 comes from the electrons with the atoms held, and −0.13 from the atoms' shifts, to which the vibration at 236 cm⁻¹ (88% S and 10% Y, by kinetic energy) gives −0.25.", "A plate's most nearly longitudinal thickness vibration has a coupling k² of up to 0.1%, with the plate's normal along c. Along it, the static permittivity with the cell held is 12.1, and the stiffness against stretching is 68 GPa. A shear thickness vibration's k² is up to 1.0%, with the normal along (x, y, z) = (0.00, 0.62, 0.79). Its motion is along (x, y, z) = (0.00, 0.77, −0.63), with an e of 0.12 C/m² in size and a stiffness at zero field of 13.7 GPa. The static permittivity along that normal is 12.4.", "In a film that its substrate holds in the plane, the transverse coefficient e₃₁,f, which is the charge on its faces for a stretch in the plane, is up to 0.28 C/m² in size, with the film's normal along c. With that normal, e₃₁,f is +0.28 C/m² for a stretch along (x, y, z) = (0.00, 1.00, 0.00), against +0.13 for one across that. Of the +0.28, −0.07 comes from the electrons with the atoms held, and +0.35 from the atoms' shifts, to which the vibration at 268 cm⁻¹ (78% S and 22% Y, by kinetic energy) gives +0.32. The harvesting figure e₃₁,f²/ε is up to 0.74 GPa, with the normal along c, where the film's relative permittivity is 12.1.", "In size, the largest longitudinal d is 5.5 pC/N, along c. The largest voltage coefficient g of a plate with electrodes on its faces, which is d over the free crystal's permittivity, both along its normal, is 50.3 mV m/N, along c. The largest shear coefficient of any cut is 9.5 pC/N in size, with the field along (x, y, z) = (0.00, 0.58, 0.82), and the shear in a plane that contains the field. The hydrostatic coefficient, which is the polarisation that an equal pressure on all sides gives, is 1.8 pC/N in size. For a field along the polar axis, in whichever sense gives the larger result, the least of the three principal strain coefficients is −5.5 pC/N."]}, "run_times": {"this_property": ["r²SCAN DFPT Γ-point phonons, permittivity and Born charges with their ground state (18 atoms, 40 k-points, further k-points of its own for the field's response): 1.8 min on 16 vCPUs (AMD EPYC).", "r²SCAN single point with Berry-phase polarisation (18 atoms, 98 k-points): 32 s on 4 vCPUs (AMD EPYC).", "r²SCAN single point with Berry-phase polarisation, 6 runs (18 atoms, 98 k-points): 9 to 58 s each on 16 vCPUs, summing to 2.2 min.", "Together these used 66 vCPU-minutes."]}}